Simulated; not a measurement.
{"film": "amorphous In–Ga oxide (In:Ga = 3:1)", "defect": "one added H", "method": "Plane-wave PAW DFT in VASP 6.6.1, with the potentials In_d, Ga_d_GW, Zn, O and H, at 450 eV, in a periodic amorphous cell of about 72 metal atoms, made self-consistent at the one k-point (¼, ¼, ¼). Each run begins with a rough one in PBEsol, which in a charged cell gives a BRMIX warning, as it starts from neutral atoms. Every run is a single point at a structure that r²SCAN relaxed in our DFT code, in a cell that a learned potential had quenched. A defect's structure is a minimum from a search about one site. It needn't be the lowest there, nor its charge the stable one. The cell has one defect for about 100 O, and a uniform background cancels any charge. Its O are matched to the perfect film's by the least movement, which also names any vacant site, and a distance from the defect is from the nearest of that site and its H. r²SCAN and LAK are meta-GGAs, and HSE06 is a screened hybrid. A quadrupole coupling, as NMR sees it, is C_Q = eQV_zz/h, where V_zz is the largest principal value in size of the electric field gradient at the nucleus, with the atoms at rest and no spin. η is that tensor's asymmetry, from 0 to 1, and near 1 the sign of C_Q means little. Q is 2.85783 for ²H, −25.58 for ¹⁷O, 772 for ¹¹⁵In, 107 for ⁷¹Ga and 122 for ⁶⁷Zn, in mb (Pyykkö, Mol. Phys. 116, 1328, 2018), the last good to 8%. The cores are frozen, so their polarisation is left out. The atoms described are any H, any hydroxyl's O, the nearest metal to any H on metal and, where electrons are trapped, the nearby metal or pair of metals whose spheres gain most s electrons in r²SCAN. Beside an H, those must also match the metals that hold the electrons in our DFT code. If that leaves no O or no metal, the most changed one is added, which is that within 4 Å whose 1s level the defect moves most, up or down. In, Ga and Zn count as bonded to O within 2.65, 2.35 and 2.5 Å, and to H within 2.45, 2.2 and 2.25, and H to O within 1.3.", "film's_making": "The film is modelled by 8 cubic, periodic and stoichiometric cells of 180 atoms, with no surface and no hydrogen of their own. A learned potential cooled each from a melt, at 10 K/ps from 1,900 to 700 K, at no pressure. r²SCAN relaxed the cells to zero pressure, though a cube keeps a shear stress of about 1 GPa, and aged them: it put a vacancy (neutral, and +2) or a proton at each O, or a hydride beside each metal atom, relaxed, undid that and relaxed again, and kept any form that was over 0.04 eV lower with no O–O or metal–metal bond. A wider search can still find lower ones. A sputtered or ALD film isn't made so, and its structure may differ.", "known_errors": "Against PySCF's r²SCAN with all electrons in 11 small molecules, the gradients at In, Ga and Zn were on average 10 to 12% too small with the usual potentials, and 2 to 4% with semicore ones, which free the next s and p shells. With either they were about 4% too small at O, and 3% too large at H. In four cells of amorphous InGaZnO₄, semicore potentials raised In's by 10%, Ga's by 9% and Zn's by 4%. No value here is corrected for that. In five defects' cells with the usual potentials, a cutoff of 600 eV or four k-points moved an element's in r²SCAN by under 1% on average. No larger cell was tried, and no second code has repeated a film.", "lab_check": "Against seven measured couplings of Zn, Ga and O in crystalline oxides and hydroxides, r²SCAN's median miss was 20%, which misses our bar of 15%, LAK's 20% and HSE06's 18%. r²SCAN's were 20 to 26% too small at three Ga, 43% at the one Zn, and up to 17% too large at three O. With semicore potentials, which we tried afterwards, its median miss was 18%. We found none at In or H, or in a film.", "series": "Quadrupole couplings: added H atoms in amorphous In–Ga oxide (In:Ga = 3:1)", "cell": {"name": "cell 5, site 78", "atoms_with_no_defect": "In54 Ga18 O108", "side_Å": 13.21, "film's_density_g/cm³": 6.51}, "charge": "−1", "hydrogen_is": "a hydroxyl", "atoms_within_4_Å_of_the_defect_or_described_below,_by_their_numbers_in_this_cell,_xyz_in_Å": "H 180: 0.00 0.00 0.00; O 111: 0.90 -0.05 0.40; O 145: -1.45 1.03 0.19; In 41: 1.77 1.60 -0.82; In 0: -0.29 1.68 2.02; In 11: 2.07 -1.83 -0.20; O 156: 0.88 -2.00 -1.84; In 53: -0.27 -1.90 2.29; O 165: 0.82 3.06 0.67; O 157: 0.04 -0.10 3.26; In 4: -3.18 0.04 1.02; O 130: -2.25 -1.85 1.63; O 106: 1.00 -3.13 1.08; In 15: -2.50 2.29 -1.05; O 150: 2.90 0.22 -2.22; O 110: -2.05 -1.14 -2.92; O 90: -2.41 0.97 2.74; O 134: -1.49 -3.47 -0.63; In 21: -0.86 -2.84 -2.58; O 78: 3.83 -0.93 0.28; In 19: 0.40 2.30 -3.23; O 92: -0.83 3.43 -1.88; In 7: 1.62 -0.95 -3.53", "about_this_form": ["In r²SCAN this form's highest filled level lies over the conduction edge or within 0.3 eV of it, so in a larger cell the band may take its electrons.", "Its H is bonded as at charge +1, and metals nearby trap the two further electrons. Except in Ga-rich films with no In, such forms nearly always lie over their site's form at +1 in HSE06, even with the Fermi level at the conduction edge."], "nuclei": [{"nucleus": "²H of atom 180", "is": "a hydroxyl's H", "neighbours_(and_how_many_O_each_metal_has)": "nearest O at 0.987 and 1.79 Å; its O has In at 2.21 Å (5 O), In at 2.22 Å (4 O)", "C_Q_MHz": {"r²SCAN": 0.231, "LAK": 0.229, "HSE06": 0.233}, "η": {"r²SCAN": 0.06, "LAK": 0.06, "HSE06": 0.06}}, {"nucleus": "¹⁷O of atom 111", "is": "a hydroxyl's O", "neighbours_(and_how_many_O_each_metal_has)": "In at 2.21 Å (5 O), In at 2.22 Å (4 O); H at 0.987 Å", "from_the_defect_Å": 0.99, "in_the_perfect_film": "In at 2.12 Å (5 O), In at 2.15 Å (5 O), In at 2.21 Å (5 O), In at 2.58 Å (7 O)", "moved_from_there_Å": 0.51, "in_the_perfect_film_in_r²SCAN": {"C_Q_MHz": 6.65, "η": 0.68}, "C_Q_MHz": {"r²SCAN": -4.51, "LAK": -4.83, "HSE06": -4.51}, "η": {"r²SCAN": 0.72, "LAK": 0.64, "HSE06": 0.73}}, {"nucleus": "¹¹⁵In of atom 41", "is": "a metal with a share of the trapped electrons", "neighbours": "O at 2.09, 2.22, 2.27 and 2.29 Å; nearest metal In at 2.86 Å", "from_the_defect_Å": 2.52, "in_the_perfect_film": "O at 2.08, 2.10, 2.12, 2.15 and 2.28 Å; nearest metal In at 3.13 Å", "moved_from_there_Å": 0.72, "s_electrons_gained_in_r²SCAN": 0.15, "in_the_perfect_film_in_r²SCAN": {"C_Q_MHz": 141, "η": 0.22}, "C_Q_MHz": {"r²SCAN": -266, "LAK": -284, "HSE06": -285}, "η": {"r²SCAN": 0.57, "LAK": 0.52, "HSE06": 0.55}}, {"nucleus": "¹¹⁵In of atom 19", "is": "a metal with a share of the trapped electrons", "neighbours": "O at 2.11, 2.15, 2.15 and 2.21 Å; nearest metal In at 2.86 Å", "from_the_defect_Å": 3.98, "in_the_perfect_film": "O at 2.04, 2.07, 2.13, 2.16 and 2.19 Å; nearest metal In at 3.32 Å", "moved_from_there_Å": 0.14, "s_electrons_gained_in_r²SCAN": 0.08, "in_the_perfect_film_in_r²SCAN": {"C_Q_MHz": 183, "η": 0.95}, "C_Q_MHz": {"r²SCAN": 238, "LAK": 244, "HSE06": 251}, "η": {"r²SCAN": 0.58, "LAK": 0.63, "HSE06": 0.58}}], "other_atoms_within_4_Å": {"columns": "the atom (and its neighbours), its distance from the defect in Å, C_Q in MHz in the perfect film in r²SCAN, the same here in r²SCAN, LAK and HSE06, and η here in r²SCAN", "rows": ["O 145 (In3) 1.79 4.72 -3.37 -3.10 -3.59 0.97", "In 0 (6 O, was 7 O) 2.64 63 82 80 88 0.46", "In 11 (5 O) 2.77 114 -251 -250 -265 0.42", "O 156 (In3) 2.85 4.54 4.54 4.09 4.84 0.53", "In 53 (4 O, was 5 O) 2.99 121 -121 -119 -128 0.67", "O 165 (In3Ga) 3.24 -2.71 -1.58 -1.55 -1.62 0.64", "O 157 (In3) 3.26 1.78 3.59 3.37 3.77 0.65", "In 4 (6 O) 3.34 153 116 114 122 0.39", "O 130 (In3Ga) 3.34 -2.52 -3.05 -2.85 -3.23 0.23", "O 106 (In3Ga) 3.46 1.15 1.81 1.75 1.86 0.68", "In 15 (5 O) 3.55 -342 -254 -251 -270 0.76", "O 150 (In4) 3.66 -2.13 0.99 0.99 1.01 0.75", "O 110 (In2Ga) 3.75 3.95 3.95 3.59 4.18 0.64", "O 90 (In4) 3.77 -2.26 -2.37 -2.24 -2.50 0.87", "O 134 (InGa2) 3.83 5.39 5.14 4.78 5.35 0.54", "In 21 (5 O) 3.93 142 -150 -150 -158 0.85", "O 78 (In2Ga, was In3Ga) 3.95 2.62 4.32 4.01 4.54 0.67", "O 92 (In4, was In3) 3.99 -4.34 -2.49 -2.33 -2.58 0.60", "In 7 (6 O) 4.00 -155 -126 -125 -132 0.26"]}, "run_times": ["r²SCAN ground state, with core levels and field gradients, in VASP, 2 runs (180 to 181 atoms): 562 to 741 s each on 16 vCPUs (AMD EPYC).", "LAK ground state, with core levels and field gradients, in VASP (181 atoms): 815 s on 16 vCPUs (Intel Xeon).", "HSE06 ground state, with core levels and field gradients, in VASP (181 atoms): 3,527 s on 16 vCPUs (Intel Xeon)."]}